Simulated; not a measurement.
{"formula": "BaCO3", "space_group": "Pnma", "property": "point defect", "of": {"defect": "Co on Ba's site"}, "method": {"name": "r²SCAN supercell at one k-point, searched from several starting structures in PBEsol, corrected for its size, and set against HSE06's band edges", "program": "VASP 6.6.1, with our DFT code for the band edges and the permittivity, and pydefect 0.10.1 for the correction", "known_error": "Twenty-nine levels of Ti to Cu, nearly all in tetrahedral semiconductors, were 0.2 eV from measured ones on average, but both in gaps of over 3.5 eV were 0.8 too high; formation energies were 0.5 eV off for Schottky and Frenkel pairs, nearly all in halides, and a like calculation of neutral oxygen vacancies was 0.8 eV off."}, "notes": ["Charges from +3 to −3 were calculated, in a supercell of 80 atoms whose images lie 11.0 Å apart. There, at one mean-value k-point, away from Γ, VASP relaxed 39 defect structures with PBEsol, and then, with r²SCAN, the best at each charge that the defect held. A relaxation stops, often at its first step in the second functional, once it is predicted to gain under 4 meV more in the first or 8 meV in the second, and that gain is counted. One that runs out of steps may have up to 50 meV left. The size correction (after Kumagai and Oba) uses a static permittivity of 6.9 to 7.8 by axis.", "Only the nearest neighbours are listed, so longer bonds may be left out.", "The remaining notes are on the crystal's structure and ground state.", "The gap in r²SCAN is typically 20 to 30% too narrow, by our tests."], "caution": "Some of these results are doubtful; see the notes after them.", "structure": {"cell": {"a": 6.396, "b": 5.332, "c": 8.948}, "sites": [["Ba", "4c", 0.2458, 0.25, 0.0838], ["C", "4c", 0.0823, 0.25, 0.7441], ["O", "4c", 0.0892, 0.25, 0.6001], ["O", "8d", 0.0825, 0.0406, 0.8163]], "relaxed_in": "r²SCAN", "starting_structure": "a measured one from the Crystallography Open Database"}, "values": {"stable_charges": null, "transition_levels": null, "formation_energy_with_fermi_level_at_valence_band_top_eV": null, "formation_energy_with_fermi_level_in_mid_gap_eV": null}, "ground_state": {"method": "r²SCAN", "program": "our DFT code", "energy_above_hull_meV_per_atom": 0, "magnetic_order": "none"}, "notes_on_the_results": {"notes": ["The band edges are HSE06's, by our DFT code, 6.3 eV apart. Aligned by the mean electrostatic potential, HSE06's valence-band top lies 0.88 eV below r²SCAN's, and its conduction-band bottom 0.43 eV above r²SCAN's, whose gap is 4.96 eV with the supercell's settings. Unless it is said below, a deep level stays put while those edges move, so its depth changes by that edge's shift.", "The defect's levels aren't settled, since at a charge of +3, +1, −1 and −3 a run didn't finish or didn't settle.", "The study goes on without counting those runs of the defect, so none of the numbers below is settled. That leaves no calculated state at a charge of +1, though one there may be stable. It may lie far lower, so any formation energy below may be far too high, and any charge beyond those that were calculated is a guess. As the Fermi level rises through the gap, the defect's charge goes from 0 to −1. (0/−1) lies 4.09 eV above the valence-band top and 2.19 eV below the conduction-band bottom.", "At a charge of 0, with three unpaired electrons and 91% of the atoms' spin on one Co, it has 4 O at 2.01 Å and 2 C at 2.94 Å, where Ba had 9 O at 2.74 to 2.87 Å and 3 C at 3.22 Å (of which 1 C is now 4.58 Å away and 5 O are now 3.24 to 4.15 Å away), and lies 1.3 Å off the site. At a charge of −1, with two unpaired electrons and 96% of the atoms' spin on one Co, it has 4 O at 2.02 to 2.32 Å and 2 C at 2.99 to 3.05 Å, where Ba had 9 O at 2.74 to 2.87 Å and 3 C at 3.22 Å (of which 1 C is now 4.71 Å away and 5 O are now 3.34 to 4.29 Å away), and lies 1.4 Å off the site.", "Formation energy, not settled: 1.49 eV with the Fermi level in mid-gap (1.49 eV at the valence-band top and −0.70 eV at the conduction-band bottom), under the conditions of growth that favour the defect most, with chemical potentials, counted from the elements at 0 K, of −0.20 eV for Co and −5.54 eV for Ba, in equilibrium with solid CoCO₃ from the Materials Project. Where the energy is below zero, the defect would form until it had moved the Fermi level.", "At a charge of −1 the defect can capture a hole from the valence-band top, which frees 4.09 eV. Its luminescence isn't settled, since its levels aren't, so these numbers are only for information. The atoms then move, by 3.4 amu^½ Å in mass-weighted distance, and give 1.15 eV to phonons, so the emission peaks at 2.93 eV. Of that relaxation, 0.43 eV is the correction for the cell's size, mostly for the ions' polarisation beyond it. The motion and its forces are only those within the cell. By the forces that set off that motion, the phonons' mean energy is 78 meV, and so the Huang–Rhys factor is 15. That makes the band 0.71 eV wide at half its height in the cold, and 0.74 eV at 300 K. The two states' parabolas cross 1.9 eV up, which is the classical barrier to capture without light. Any error in HSE06's gap passes into these energies.", "At a charge of +3, +1, −1 and −3 at least one starting structure didn't settle, or rearranged the whole cell, and is left out. Where Co has a partly filled d or f shell, its levels are less sure, since r²SCAN misplaces such a shell. At a charge of +3 a state with four unpaired electrons lay lowest in PBEsol, but had some of its charge in a band. So the one that was kept, with no unpaired electrons, may be an excited state, and that charge more stable than it seems."]}, "run_times": {"this_property": ["Our DFT code, r²SCAN single point (20 atoms, 36 k-points): 11 s on 4 vCPUs (AMD EPYC).", "Our DFT code, HSE06 single point (20 atoms, 24 k-points): 39 s on 16 vCPUs (AMD EPYC).", "Our DFT code, r²SCAN single point with band energies (20 atoms, 90 k-points, bands at 4 k-points): 13 s on 4 vCPUs (AMD EPYC).", "Our DFT code, r²SCAN DFPT Γ-point phonons, permittivity and Born charges with their ground state (20 atoms, 36 k-points, further k-points of its own for the field's response): 31 s on 16 vCPUs (AMD EPYC).", "pydefect, finite-size charge corrections, 31 runs: 2 to 3 s each on 4 vCPUs, summing to 74 s.", "Its runs, timed or not, include those on the perfect crystal, and any on an element, but not those behind its hull of competing phases."]}}